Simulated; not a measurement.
{"material": "amorphous HfAl₂O₅", "defect": "F in place of O", "method": "These results are calculated by density functional theory, in the hybrid HSE06 unless a key names another functional. The film is modelled by 6 periodic cells, with no surface, which were chosen from 8 for a low energy and a wide gap. First the learned potential PET-MAD-S 1.6 quenched them from the melt at about 70 K/ps, with springs to keep hot anions from pairing. r²SCAN then aged each by keeping whichever of over 100 local disturbances lowered it, and r²SCAN+rVV10 relaxed it to zero stress. Plain r²SCAN then relaxed its atoms once more. Each site is a random O atom of a cell. The film only relaxes about the defect, and isn't melted or annealed with it, so an impurity that was there during growth may be bonded otherwise. Our plane-wave PAW DFT code relaxed each charge at fixed volume and spin, first in r²SCAN (500 eV) from distorted starts and from the neighbouring charges' structures, and then in HSE06 (450 eV) from the best of those, at the k-point (¼, ¼, ¼), with Γ too for the band edges. Spin–orbit coupling and zero-point motion are left out. Charged cells have Kumagai and Oba's correction, and vertical levels that of Gake et al., both in our own code, with the film's dielectric constants from perturbation theory in r²SCAN, at Γ in one to three of its cells.", "known_error": "In our tests, mostly on vacancies, H and main-group guests in oxides and nitrides, a site's thermodynamic level in HSE06 moved by 0.05 eV in VASP at the same structures (root mean square), by 0.2 in a cell four times as large, and by 0.2 with 60% more starts, which moved a mean of six sites by 0.1. Most hardly moved, and a few by 1 eV or more. Those starts moved HSE06's vertical levels by 0.4 eV, and formation energies in both HSE06 and r²SCAN by 0.2, apart from two sites in Si₃N₄. Where we compared them, HSE06's gaps of such cells lay from about 1.5 eV under measured ones (SiO₂ and AlN) to about 1 over (Nb₂O₅), so whether a level near an edge is in a real film's gap isn't settled.", "check_against_measurements": "In HSE06, eleven vertical levels in amorphous oxides were 0.9 eV from measured absorption, photoemission and detrapping energies (root mean square), which misses our bar of 0.6, though an absorption also has the attraction that these leave out. The error in a change was 1.2 eV, against 2.1 for predicting none. HSE06's thermodynamic levels in two silicate glasses failed against redox potentials in melts: under 80% of pairs were in order, and changes were worse than predicting none. A melt compensates each charge and these cells don't, and the errors follow the defect's charge, by about 1 eV for each unit.", "definitions": "A level is the Fermi level at which two relaxed charges are equal in energy, whatever barrier lies between them. A vertical level keeps the atoms of its first charge, and has no attraction between electron and hole. Each method's edges are its own highest filled and lowest empty levels of the same cell with nothing added. They can be tail states, and they and the film's own traps can lie on the miscoordinated atoms that a fast quench leaves. U is the level at which a charge gains an electron less that at which it loses one. It is given only at sites where every carrier is on or beside the defect, so its mean needn't be the difference of the mean levels. A carrier counts as spread if under about half of it lies in a sphere of 15 atoms' volume. So small a cell can't hold a shallow, hydrogen-like state. A state with no unpaired electron is spin-restricted. Each method has its own state of each charge, which is the lowest that it found, except that one with a spread carrier has to be 0.7 eV lower to count, and one with a carrier trapped elsewhere 0.5 eV. Charges that weren't tried can be lower, as the film itself can trap further carriers. A bond is any contact within 0.45 Å of the covalent radii's sum that no third atom bridges at over 80°. Formation energies have the Fermi level at the method's own valence edge, and exchange atoms with F₂ molecules and O₂ molecules. They leave out what the glass itself gained, where undoing the defect shows a gain. An atom's spin or share is that in its Voronoi cell.", "charges_tried": ["+1", "0", "−1"], "site": "5 of 6", "place_angstrom": [7.76, 1.75, 1.97], "bonds_of_the_O_that_was_there_in_r2scan": "Al at 1.74, Al at 1.83, Hf at 2.15 Å", "the_host_cells_atoms_by_number_of_bonds_in_r2scan": {"Al": {"4": 15, "5": 12, "6": 1}, "Hf": {"5": 1, "6": 10, "7": 3}, "O": {"2": 6, "3": 56, "4": 8}}, "structure_before_relaxing_made_from_the_r2scan_host": {"lattice_angstrom": [[10.618, 0.159, -0.004], [0.159, 11.308, 0.23], [-0.005, 0.229, 10.898]], "positions_angstrom": {"Al1": [0.99, 9.96, 5.15], "Al2": [2.52, 11.26, 3.13], "Al3": [4.6, 9.72, 4.42], "Al4": [9.24, 10.96, 9.61], "Al5": [4.25, 2.27, 3.97], "Al6": [3.45, 5.4, 7.94], "Al7": [0.37, 10.29, 1.71], "Al8": [7.95, 9.86, 1.03], "Al9": [1.33, 5.86, 6.26], "Al10": [2.02, 4.98, 10.68], "Al11": [8.77, 0.58, 6.3], "Al12": [4.76, 6.37, 10.6], "Al13": [8.96, 1.45, 0.62], "Al14": [5.3, 5.09, 2.77], "Al15": [1.32, 0.73, 10.4], "Al16": [6.18, 1.04, 2.01], "Al17": [0.28, 8.64, 10.12], "Al18": [4.34, 3.21, 1.13], "Al19": [1.11, 1.17, 5.49], "Al20": [1.08, 3.37, 8.15], "Al21": [9.32, 8.65, 3.55], "Al22": [3.36, 9.65, 9.55], "Al23": [10.14, 5.83, 8.77], "Al24": [3.46, 7.29, 4.1], "Al25": [6.49, 0.38, 4.96], "Al26": [2.28, 7.64, 0.85], "Al27": [2.99, 8.5, 6.92], "Al28": [2.62, 1.19, 8.22], "Hf29": [7.99, 7.47, 10.2], "Hf30": [9.93, 8.75, 7.07], "Hf31": [6.82, 5.94, 7.63], "Hf32": [9.13, 1.92, 3.62], "Hf33": [6.51, 9.34, 7.4], "Hf34": [1.32, 2.82, 2.35], "Hf35": [6.52, 7.05, 4.59], "Hf36": [5.72, 0.67, 9.84], "Hf37": [5.57, 2.73, 7.17], "Hf38": [8.48, 2.88, 8.6], "Hf39": [5.12, 9.12, 1.51], "Hf40": [1.18, 5.87, 3.1], "Hf41": [9.1, 4.32, 5.71], "Hf42": [8.8, 5.41, 2.33], "O43": [9.84, 7.03, 2.91], "O44": [-0.4, 8.75, 5.03], "O45": [10.76, 5.18, 5.09], "O46": [4.16, 9.29, 8.01], "O47": [4.97, 4.94, 0.99], "O48": [6.89, 5.74, 3.03], "O49": [3.45, 5.52, 9.72], "O50": [10.42, 11.64, 10.9], "O51": [6.49, 10.65, 1.79], "O52": [8.18, 5.79, 0.59], "O53": [8.33, 10.14, 6.82], "O54": [2.52, 7.51, 2.63], "O55": [5.89, 7.5, 6.52], "O56": [1.64, 2.17, 9.41], "O57": [6.76, 1.24, 6.45], "O58": [10.59, 6.75, 7.27], "O59": [5.05, 4.78, 7.62], "O60": [10.23, 1.65, 1.87], "O61": [4.64, 5.96, 4.13], "O62": [2.31, 4.28, 3.22], "O63": [3.49, 8.68, 5.24], "O64": [6.07, 6.77, 9.51], "O65": [2.81, 6.82, 7.22], "O66": [4.97, 3.37, 2.82], "O67": [10.62, 11.42, 5.97], "O68": [7.7, 8.43, 4.06], "O69": [5.77, 10.23, 5.6], "O70": [8.99, 0.97, 8.14], "O71": [7.84, 5.96, 5.76], "O72": [7.95, 7.96, 8.06], "O73": [8.13, 0.37, 4.42], "O74": [9.1, 2.97, 10.39], "O75": [4.14, 7.57, 0.55], "O76": [10.39, 9.83, 8.73], "O77": [0.83, 8.78, 0.91], "O78": [2.26, -0.05, 4.84], "O79": [2.14, 8.4, 9.92], "O80": [8.38, 5.52, 8.87], "O81": [8.55, 3.84, 3.77], "O82": [9.14, 2.3, 5.74], "O83": [1.06, 10.2, 3.36], "O84": [5.16, 8.28, 3.45], "O85": [6.88, 8.38, 0.8], "O86": [0.81, 4.68, 9.48], "O87": [9.29, 9.92, 2.24], "O88": [1.63, 1.9, 6.98], "O89": [1.64, 6.0, 0.91], "O90": [4.33, 1.43, 8.38], "O91": [5.18, 1.71, 0.68], "O92": [10.57, 4.48, 2.12], "O93": [4.48, 10.43, 10.74], "O94": [1.75, 0.12, 1.15], "O95": [4.0, 10.35, 2.89], "O96": [7.82, 0.41, 10.65], "O97": [10.08, 7.26, 9.83], "O98": [0.55, 2.11, 4.11], "O99": [2.31, 11.07, 9.36], "O100": [10.04, 3.94, 7.63], "O101": [2.12, 4.47, 7.22], "O102": [8.93, 9.39, 10.57], "O103": [7.35, 3.9, 7.08], "O104": [2.63, 3.32, 0.68], "O105": [5.53, 1.03, 3.66], "O106": [4.38, 2.61, 5.63], "O107": [2.01, 6.57, 4.81], "O108": [2.95, 1.66, 2.95], "O109": [6.58, 10.49, 9.0], "O110": [6.56, 2.34, 9.05], "O111": [1.36, 9.09, 6.71], "F112": [7.76, 1.75, 1.97]}}, "gap_in_hse06_ev": 5.74, "gap_in_r2scan_ev": 4.64, "levels": [{"charges": "+1/0", "above_valence_edge_in_hse06_ev": 5.27, "below_conduction_edge_in_hse06_ev": 0.47, "above_valence_edge_in_r2scan_ev": 4.39, "notes_on_hse06": ["Here a carrier lies mainly on the film's atoms beyond the defect's first neighbours at charge 0, in a trap that the film has anyway or that the defect made."]}, {"charges": "0/−1", "above_valence_edge_in_hse06_ev": 5.09, "below_conduction_edge_in_hse06_ev": 0.65, "above_valence_edge_in_r2scan_ev": 4.36, "notes_on_hse06": ["Here a carrier lies mainly on the film's atoms beyond the defect's first neighbours at charge 0, in a trap that the film has anyway or that the defect made."]}, {"charges": "+1/−1", "above_valence_edge_in_hse06_ev": 5.18, "below_conduction_edge_in_hse06_ev": 0.56, "above_valence_edge_in_r2scan_ev": 4.37}], "states_in_hse06": [{"charge": "+1", "unpaired_electrons": 0, "lowest_of_the_charges_tried_at_fermi_levels": "below 5.18 eV", "formation_energy_in_hse06_ev": -3.2, "formation_energy_in_r2scan_ev": -2.35, "correction_included_in_hse06_ev": 0.13, "bonds_of_the_added_F": "Al at 1.77, Al at 2.19, Hf at 2.39 Å", "other_minima": [{"uncorrected_energy_over_this_in_hse06_ev": 0.07, "unpaired_electrons": 0}], "unpaired_electrons_tried_in_either_method": [0], "starts": {"HSE06": 2, "r²SCAN": 8}, "largest_force_ev_per_angstrom": 0.022, "relaxed_positions_of_atoms_that_moved_over_0.15_angstrom": {"Al7": [0.24, 10.43, 1.82], "Al13": [9.0, 1.29, 0.47], "Al16": [5.99, 0.98, 2.03], "O60": [9.85, 1.03, 1.96], "O74": [9.05, 2.99, 10.53], "O77": [0.87, 8.98, 0.89], "O87": [9.26, 9.76, 2.24], "O94": [1.64, 0.45, 1.22], "O98": [0.57, 1.97, 3.99], "F112": [7.51, 1.87, 1.96]}}, {"charge": "0", "unpaired_electrons": 1, "carriers": "some trapped elsewhere in the film", "formation_energy_in_hse06_ev": 2.07, "formation_energy_in_r2scan_ev": 2.04, "bonds_of_the_added_F": "Al at 1.75, Hf at 2.31 Å", "atoms_with_most_spin": [{"atom": "Hf34", "spin": 0.36, "from_the_added_atom_angstrom": 4.6, "bonds": "O at 2.03, O at 2.06, O at 2.08, O at 2.11, O at 2.20, O at 2.58, O at 2.76 Å"}, {"atom": "Al15", "spin": 0.22, "from_the_added_atom_angstrom": 5.2, "bonds": "O at 1.78, O at 1.80, O at 1.81, O at 1.87 Å"}], "other_minima": [{"uncorrected_energy_over_this_in_hse06_ev": 0.14, "unpaired_electrons": 1}], "unpaired_electrons_tried_in_either_method": [1], "starts": {"HSE06": 4, "r²SCAN": 20}, "largest_force_ev_per_angstrom": 0.022, "relaxed_positions_of_atoms_that_moved_over_0.15_angstrom": {"Al7": [0.3, 10.38, 1.82], "Al13": [9.11, 1.32, 0.43], "Al15": [1.32, 0.99, 10.49], "Al16": [6.0, 0.99, 2.04], "Hf34": [1.36, 2.64, 2.16], "Hf40": [1.24, 5.72, 3.07], "O50": [10.45, 11.71, 10.75], "O56": [1.74, 2.28, 9.32], "O60": [9.87, 1.03, 1.97], "O62": [2.38, 4.16, 3.06], "O74": [8.95, 3.03, 10.52], "O87": [9.28, 9.76, 2.25], "O92": [10.57, 4.31, 2.12], "O94": [1.67, 0.25, 1.26], "O98": [0.54, 1.94, 3.97], "O99": [2.33, 11.18, 9.48], "F112": [7.51, 1.9, 2.05]}}, {"charge": "−1", "unpaired_electrons": 0, "carriers": "on or beside the defect", "lowest_of_the_charges_tried_at_fermi_levels": "above 5.18 eV", "formation_energy_in_hse06_ev": 7.16, "formation_energy_in_r2scan_ev": 6.4, "correction_included_in_hse06_ev": 0.1, "bonds_of_the_added_F": "Al at 2.11, Hf at 2.21, Hf at 2.29 Å", "shortest_new_or_shortened_unbridged_contacts_between_the_films_cations": ["Al13–Hf34 at 2.88 Å"], "other_minima": [{"uncorrected_energy_over_this_in_hse06_ev": -0.33, "unpaired_electrons": 0, "carriers": "some trapped elsewhere in the film"}, {"uncorrected_energy_over_this_in_hse06_ev": 0.44, "unpaired_electrons": 2, "carriers": "some trapped elsewhere in the film"}], "unpaired_electrons_tried_in_either_method": [0, 2], "starts": {"HSE06": 3, "r²SCAN": 20}, "largest_force_ev_per_angstrom": 0.044, "relaxed_positions_of_atoms_that_moved_over_0.15_angstrom": {"Al2": [2.4, 11.34, 3.32], "Al5": [3.81, 2.98, 3.96], "Al7": [0.1, 10.32, 1.87], "Al13": [9.79, 1.86, 0.6], "Al14": [5.44, 5.15, 2.61], "Al15": [1.36, 0.95, 10.51], "Al16": [4.97, 0.64, 2.17], "Al18": [4.48, 3.28, 1.04], "Al19": [0.82, 1.15, 5.53], "Al21": [9.31, 8.39, 3.56], "Hf34": [1.46, 2.59, 2.1], "Hf40": [1.22, 5.69, 3.19], "Hf42": [8.84, 5.11, 2.27], "O43": [9.87, 6.74, 3.01], "O47": [5.18, 4.94, 0.83], "O50": [10.49, 11.72, 10.8], "O51": [6.31, 10.7, 1.7], "O56": [1.82, 2.28, 9.37], "O60": [9.55, 0.72, 1.98], "O61": [4.69, 5.97, 3.97], "O62": [2.43, 4.04, 3.41], "O67": [10.55, 11.21, 6.04], "O81": [8.54, 3.82, 3.98], "O82": [9.56, 2.21, 5.7], "O87": [9.17, 9.57, 2.25], "O90": [4.32, 1.41, 8.22], "O91": [4.94, 1.62, 0.66], "O92": [10.71, 4.3, 2.28], "O94": [1.74, 0.43, 1.34], "O95": [4.04, 10.52, 2.94], "O96": [7.71, 0.26, 10.5], "O98": [0.59, 1.71, 3.79], "O99": [2.32, 11.18, 9.47], "O104": [2.76, 3.45, 0.7], "O105": [5.69, 1.18, 3.6], "O106": [4.38, 2.87, 5.57], "O107": [2.13, 6.44, 4.85], "O108": [3.19, 1.62, 2.95], "O109": [6.37, 10.47, 8.89], "F112": [8.4, 2.93, 1.78]}}]}